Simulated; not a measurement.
{"material": "amorphous In₅₆Zn₂₈Al₁₆ oxide", "nominal_atomic_percent": {"Al": 6.78, "In": 23.73, "O": 57.63, "Zn": 11.86}, "how_its_cells_were_made": "The learned potential PET-MAD-S 1.6 cooled 6 melts of about 98 atoms (starting temperature 3200 to 3500 K) at 71 to 220 K/ps, with its pressure corrected to DFT's, to 45% of their starting temperature, and then to 300 K in a few ps. VASP, in r²SCAN+rVV10 without spin, then relaxed each glass's atoms and volume at 0 K. Springs kept the hot anions from pairing. So fast a quench leaves more disorder than a real glass has, and the composition may really crystallise or unmix.", "cell": "Number 1 of 6. One cell's values scatter about the glass's.", "atoms_in_the_cell": {"Al": 7, "In": 23, "O": 57, "Zn": 12}, "structure": {"method": "A learned potential's quench, last relaxed in r²SCAN+rVV10 by our DFT code.", "cubic_cell_side_angstrom": 10.733, "positions_angstrom": {"Al": [[8.16, 1.14, 9.06], [6.01, 5.2, 2.46], [10.55, 2.29, 7.6], [1.74, 3.57, 5.4], [9.5, 7.67, 1.76], [1.44, 9.35, 3.5], [3.7, 4.74, 9.63]], "In": [[9.03, 6.9, 9.21], [0.65, 1.94, 2.56], [10.65, 10.05, 0.41], [6.72, 4.21, 9.93], [5.46, 7.39, 7.81], [0.0, 9.87, 8.07], [7.76, 9.05, 6.34], [9.22, 10.09, 3.46], [7.87, 2.13, 1.61], [7.45, 4.87, 6.66], [2.1, 2.25, 10.36], [0.79, 5.81, 3.74], [10.59, 7.36, 6.2], [4.42, 5.63, 5.24], [5.96, 8.33, 3.21], [5.01, 1.98, 3.75], [7.64, 1.59, 6.05], [3.99, 10.65, 1.86], [7.46, 9.48, 0.38], [3.15, 3.93, 2.11], [2.15, 7.48, 8.6], [5.12, 7.43, 10.71], [4.36, 2.57, 7.23]], "O": [[8.24, 2.55, 10.31], [2.39, 5.16, 5.11], [4.05, 8.41, 9.22], [8.81, 2.32, 7.74], [5.19, 5.66, 9.39], [0.81, 3.54, 3.91], [4.89, 6.34, 1.67], [7.87, 3.48, 5.23], [1.37, 8.66, 6.99], [3.61, 6.88, 6.95], [10.0, 5.58, 10.57], [0.52, 0.17, 3.86], [5.78, 2.66, 8.87], [5.38, 4.39, 6.55], [2.75, 9.95, 4.86], [9.35, 2.43, 2.95], [3.63, 0.73, 10.63], [6.7, 6.25, 3.7], [2.64, 9.1, 2.19], [2.15, 5.82, 2.16], [9.3, 8.37, 7.69], [9.39, 8.28, 0.09], [4.27, 7.46, 4.23], [7.93, 8.38, 2.34], [7.92, 10.69, 4.87], [9.14, 8.32, 4.89], [3.95, 0.48, 7.76], [9.61, 0.18, 9.48], [5.54, 1.54, 5.69], [0.46, 3.54, 6.58], [10.7, 8.91, 2.3], [5.22, 10.33, 3.63], [3.95, 3.57, 0.2], [6.71, 0.33, 9.96], [1.09, 0.87, 0.88], [5.85, 1.64, 1.8], [1.37, 9.34, 9.63], [3.15, 1.83, 2.73], [0.43, 0.8, 6.96], [7.57, 0.14, 7.59], [1.3, 3.53, 1.11], [2.46, 5.93, 10.0], [0.43, 2.9, 9.16], [1.24, 7.77, 4.42], [9.84, 5.6, 5.22], [2.89, 2.3, 5.64], [5.66, 9.21, 6.71], [6.94, 7.85, 9.64], [8.73, 0.12, 1.49], [8.15, 5.03, 8.64], [7.08, 6.9, 6.59], [6.96, 4.32, 1.29], [2.93, 3.68, 8.44], [0.39, 6.31, 8.02], [5.47, 9.1, 1.22], [9.81, 6.2, 2.58], [4.84, 4.17, 3.41]], "Zn": [[4.6, 10.37, 5.54], [5.3, 1.74, 10.56], [9.58, 3.71, 4.41], [8.52, 6.58, 4.1], [1.18, 4.59, 8.12], [3.28, 7.32, 2.51], [1.77, 0.65, 5.61], [9.63, 3.84, 9.97], [1.0, 5.46, 0.56], [5.73, 10.59, 8.23], [2.86, 8.16, 5.65], [3.13, 10.21, 9.23]]}}, "density": {"method": "The volume that VASP's r²SCAN+rVV10 gave after the learned potential's quench.", "known_error": "It was 4% from the measured density (root mean square) in 45 oxide glasses and dense films.", "g_per_cm3": 6.08}, "thermal_conductivity": {"method": "Calculated by the harmonic theory of Allen and Feldman, in r²SCAN+rVV10 without spin, by our plane-wave PAW DFT code. That relaxed the cell's atoms again at its volume, to 0.003 eV/Å, and found its force constants by perturbation theory, at 500 eV and Γ. They were interpolated to 4×4×4 wavevectors, with the long-ranged forces of the Born charges. A mode's diffusivity sums its couplings to the others by the heat flux, and we gave that sum's delta function a Gaussian's standard deviation of 1.1 meV, which is four spacings of the lower half of the modes. The modes have Bose–Einstein statistics, and the structure is frozen at every temperature. Anharmonicity, the long free paths of sound waves, any electrons' heat and a film's interfaces are left out.", "known_error": "It usually reads low, and it failed its check on films. For about 55 bulk oxide glasses at room temperature, it gave a median 0.8 of the measured value, and 0.65 to 1.1 for eight in ten. About a quarter of those were measured as diffusivities, which we multiplied by our own heat capacities. For 19 oxide and nitride films the median was 0.8 too, but that range was 0.5 to 1.6, and it predicted the changes between one laboratory's films no better than assuming none. In–Zn and In–Ga–Zn oxides read 0.45 to 0.75, and no oxide of Hf or Zr could be checked. Other temperatures are nearly unchecked, and the cold values can be much lower still, as Si₃N₄'s was at 100 K.", "at_300_k_w_per_m_k": 0.75, "along_x_y_and_z_at_300_k_w_per_m_k": [0.751, 0.743, 0.758], "by_temperature_w_per_m_k": {"100 K": 0.417, "150 K": 0.55, "200 K": 0.643, "250 K": 0.707, "300 K": 0.75, "400 K": 0.803, "500 K": 0.831, "600 K": 0.847}}, "dielectric_response": {"method": "Perturbation theory in r²SCAN+rVV10 by our DFT code, on a shifted 2×2×2 mesh, with the ions' part from the harmonic modes at Γ. One soft mode can dominate that part in a cell.", "known_error": "These weren't themselves checked against measurements. In 356 oxide cells both constants were a median 2% above those of a method in VASP, whose static constant erred by about 25% against measured oxides. That one was 1.6 to 1.8 times too high for five of nine films with much La or Zr, and only 0.4 to 0.6 of the four highest measured constants, those of Nb₂O₅, SrTa₂O₆, LaLuO₃ and a bismuth borate.", "electronic_dielectric_constant": 4.21, "static_dielectric_constant": 15.5, "mean_born_charges_e": {"Al": 2.72, "In": 3.23, "O": -2.09, "Zn": 2.13}}, "notes_on_the_results": {"remarks": ["1 of the 6 melts showed Bragg peaks at first, and ended amorphous only when cooled again, faster."]}, "run_times": ["r²SCAN+rVV10 relaxation, perturbation theory with a field and Allen–Feldman sums in our DFT code (99 atoms): 646 s on 16 vCPUs (AMD EPYC)."]}